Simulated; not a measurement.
{"formula": "Mn2Pt5Si", "space_group": "Pbam", "property": "magnetic ground state among collinear orders", "method": {"name": "r²SCAN", "program": "dft", "known_error": "On metals of V to Ni other than oxides and halides in our tests, it told rightly whether a magnet has a net moment or is an antiferromagnet in 82 of 96, made strong magnets' net moments 14% too large on average, and gave moments to 13 of 22 that have no magnetic order. Its competing phases and elements may have used any of our builds. Put on one zero, their energies agreed within 0.13 meV per atom in nine of ten, but about one magnetic run in fifty ended in another state."}, "notes": ["The moments are spins alone, and a site's is that within a sphere whose radius is about 0.4 of its atom's shortest bond.", "A label such as Pt2 counts that element's sites, in the structure's order.", "The values with spin–orbit coupling rest on a further run, with no atom moved and the spins started along c. All the others leave it out.", "Plain r²SCAN's moments in the antiferromagnetic metals that we tested were about right where the measured ones are large, but 1 to 2 μB too high where those are about 2 μB or less. Plain r²SCAN also gives moments, small or large, to many metals that have no magnetic order."], "caution": "Some of these results are doubtful; see the notes after them.", "values": {"magnetic_order": "antiferromagnetic", "kind_of_order_is_decided_in_this_method": true, "net_moment_μB_per_formula_unit": 0.0, "site_moments_μB": {"Mn": [4.11, -4.11], "Pt2": [0.09, -0.09]}, "with_spin_orbit": {"sizes_of_spin_moments_μB": {"Mn": 4.09}}, "without_it_on_the_same_k_points": {"sizes_of_spin_moments_μB": {"Mn": 4.11}}, "list_of_orders": [{"order": "the ground state's order (spins opposed in none of the Mn–Mn pairs at 3.57 Å, none at 3.59 Å and all at 4.04 Å)", "energy_meV_per_magnetic_atom": -46}, {"order": "spins opposed in half of the Mn–Mn pairs at 3.57 Å, all at 3.59 Å and none at 4.04 Å", "energy_meV_per_magnetic_atom": -37}, {"order": "spins opposed in all of the Mn–Mn pairs at 3.57 Å, all at 3.59 Å and none at 4.04 Å", "energy_meV_per_magnetic_atom": -36}, {"order": "spins opposed in half of the Mn–Mn pairs at 3.57 Å, none at 3.59 Å and all at 4.04 Å", "energy_meV_per_magnetic_atom": -33}, {"order": "parallel spins", "energy_meV_per_magnetic_atom": 0}]}, "structure": {"cell": {"a": 5.471, "b": 10.661, "c": 4.015}, "sites": [["Mn", "4g", 0.179, 0.1425, 0], ["Pt", "2b", 0, 0, 0.5], ["Pt", "4g", 0.1885, 0.399, 0], ["Pt", "4h", 0.0601, 0.7359, 0.5], ["Si", "2d", 0, 0.5, 0.5]], "relaxed_in": "r²SCAN", "starting_structure": "a calculated one from the Alexandria database"}, "ground_state": {"method": "r²SCAN", "program": "dft", "energy_above_hull_meV_per_atom": 40}, "notes_on_the_results": {"notes": ["By their coarse meshes of k-points, the list's energies can be several meV off.", "Spins are parallel out to 3.62 Å, and opposed in all of the Mn–Mn pairs at 4.02 Å and in none at 4.64 Å. The spins form alternating (001) layers, 4.0 Å apart.", "This is the lowest state found from 13 collinear starts. The list's distances and energies, per Mn, are from rougher runs with fewer k-points, on the structure relaxed from parallel spins. With the two compared states relaxed and with the full k-points, this state lies 51 meV per Mn below parallel spins. The list leaves out further states, from −33 up."]}}